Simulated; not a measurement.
{"fragment": "Ti(CH3)2", "formula": "TiC2H6", "face": "TiSi(210)", "about": "Part of a network of reactions for the thermal atomic layer deposition of TiSi on itself. The slab was cut from the crystal at rev-vdW-DF2's lattice (a = 6.520, b = 3.632, c = 4.994 Å), and is 8.2 Å thick, with its lowest 56% of atoms held and Si outermost. In rev-vdW-DF2 it had the lowest surface energy of 38 endings of 9 low-index faces that aren't polar, each in its smallest cell, at chemical potentials midway between those of the film's equilibria with its two neighbouring solids. In rev-vdW-DF2's tests of this slab with Cl, CO and an adatom, a finer k-mesh than the energies' moved an energy of adsorption by up to 0.005 eV (0.3%), a wider cell (where the site was the same) by 0.006 eV (0.4%), and more held layers by 0.03 eV (1.6%), where the percentages are of those energies' mean size.", "method": "Plane-wave PAW DFT. rev-vdW-DF2 made the structures and vibrations, from starts that learned potentials proposed, and r²SCAN+rVV10, optB88-vdW and RPBE are single points on those structures. optB88-vdW is close kin to rev-vdW-DF2, so their agreement shows little, and RPBE has no dispersion, so it binds large fragments too weakly. A star marks what is adsorbed. Each fragment is alone in its cell on a clean face, where a film that grows is crowded and rough. Energies are electronic, with no zero-point energy unless they say so. The slab is Ti32Si32, with its lowest 36 atoms held, in a cell of 0.97 nm² by 25 Å, with a dipole correction. Its k-mesh is 2×2 shifted for structures and 3×3 shifted for energies, which are extrapolated from a Gaussian smearing of 0.2 eV. Each energy had a search for lower electronic states. rev-vdW-DF2's also tested for a magnet, and the other methods have spin only where it found one. Free molecules and solids were relaxed in rev-vdW-DF2 too, in cells and meshes of their own, and each method has one cutoff for them and the slab. Atoms count as bonded within 1.22 times the sum of their covalent radii plus 0.1 Å, and hollows of different stacking aren't told apart. Wavenumbers are with the slab held still, so by the reduced mass the stretch of a bond to one of its atoms is too low, by up to about half where that atom is much the lighter.", "search": "The learned potential PET-MAD relaxed 112 starts, which were made by docking it at random sites. It then tried 64 changes to the lowest. Another learned potential relaxed 144 more starts. DFT relaxed 3 of the proposed structures.", "known_errors": ["Against 9 binding energies of H, O and small molecules on Ru, Rh and Ir, derived from measurements, the mean absolute error was 0.33 eV (29% of the mean size) in rev-vdW-DF2, 0.49 (43%) in r²SCAN+rVV10, 0.33 (29%) in optB88-vdW and 0.29 (25%) in RPBE. In rev-vdW-DF2, all of them were too strong. RPBE's error is mostly that of NH₃ and two alkanes, which it binds too weakly or not at all. In rev-vdW-DF2, 7 differences between them of over 0.2 eV (0.61 on average) were 25% off, and 100% had the right sign. So rev-vdW-DF2 missed our pass mark (0.2 eV and 25%, with differences under 50% off and 85% right in sign). Trends between faces are barely tested. No measured case had a halogen, a precursor or a large ligand, or was on Mo or a compound.", "In all 26 whole reactions that were checked against tabulated enthalpies (of metal halides, carbonyls and RuO₄), all four methods put the way from the gaseous precursor to the film too far uphill, by a mean 1.6 to 1.9 eV a molecule (47% to 57% of the mean size). Their spread doesn't show this error, and how it's shared among the steps is unknown.", "A random 75 early fragments were searched again, about three times as hard and from another seed. In rev-vdW-DF2 that found a state over 0.1 eV lower (3% of a mean formation energy) in 6 of them, by at most 0.8 eV. The larger ones among them had had about 50 to 65 starts on PET-MAD, where later ones have 112."], "first_starts_that_became_something_else_on_PET-MAD": {"Ti(CH3)* + CH3*": 2}, "formation_energy_eV": {"reaction": "Ti(solid) + 2 CH4(g) → Ti(CH3)2* + H2(g)", "rev-vdW-DF2": 0.41, "r²SCAN+rVV10": 0.37, "optB88-vdW": 0.4, "RPBE": 1.22, "range": "0.85 eV, 142% of their mean size (0.04 eV without RPBE)", "signs": "agree"}, "in_rev-vdW-DF2": {"bonded": "Ti to 2 Si and 3 Ti; C to 1 Ti (×2)", "bonds_to_the_slab_Å": {"Ti1–Si(s)": [2.38, 2.69], "Ti1–Ti(s)": [2.81, 2.94, 3.1], "C2–Ti(s)": [2.4], "C6–Ti(s)": [2.43]}, "own_bonds_Å": {"Ti1–C2": 2.15, "C2–H3": 1.11, "C2–H4": 1.11, "C2–H5": 1.11, "Ti1–C6": 2.16, "C6–H7": 1.11, "C6–H8": 1.11, "C6–H9": 1.12}, "bader_charge_e": 0.08, "bader_charges_e": {"Ti1": 1.28, "C2": -0.58, "H3": 0.01, "H4": -0.01, "H5": -0.02, "C6": -0.56, "H7": -0.0, "H8": -0.0, "H9": -0.02}, "work_function_eV": {"clean": 4.59, "with_it": 3.96}, "d_band_centre_of_the_bonded_atoms_when_clean_eV": 1.03, "largest_move_of_a_slab_atom_Å": 0.38, "wavenumbers_cm-1": "91 125 143 151 237 241 255 266 284 332 388 487 501 507 533 1154 1164 1324 1329 1361 1368 2800 2806 2850 2869 2886 2929", "poses_and_their_eV_above_it_on_the_structures_mesh": [["Ti to 2 Si and 3 Ti; C to 1 Ti (×2)", 0.0], ["Ti to 3 Si and 2 Ti; C to 1 Ti", 0.55]], "structure_Å": "Ti1 0.00 0.00 1.32; C2 1.03 -1.71 2.13; H3 1.69 -2.60 2.01; H4 0.15 -2.09 2.70; H5 1.61 -1.03 2.79; C6 -0.56 1.91 2.16; H7 0.34 2.18 2.76; H8 -1.05 2.88 1.93; H9 -1.29 1.39 2.83; Si(s) -0.21 -0.31 -1.03; Ti(s) 2.06 0.89 -0.81; Ti(s) 1.41 -2.08 -0.22; Ti(s) -0.75 2.21 -0.24; Si(s) -2.37 0.14 0.05"}, "run_times": ["a search for a fragment's poses with the learned potential PET-MAD (73 atoms): 954 s on 16 vCPUs (Intel Xeon).", "relaxations with a learned potential, and not DFT (73 atoms): 27 s on one shared H100.", "rev-vdW-DF2 relaxation of a slab, 4 runs (64 to 73 atoms): 52 to 256 s each on 16 vCPUs (Intel Xeon).", "rev-vdW-DF2 single point on a slab, with a search for lower electronic states, 3 runs (64 to 73 atoms): 60 to 453 s each on 16 vCPUs (AMD EPYC, Intel Xeon).", "r²SCAN+rVV10 single point on a slab, with a search for lower electronic states, 2 runs (64 to 73 atoms): 119 to 346 s each on 16 vCPUs (AMD EPYC, Intel Xeon).", "optB88-vdW single point on a slab, with a search for lower electronic states, 2 runs (64 to 73 atoms): 63 to 72 s each on 16 vCPUs (Intel Xeon).", "RPBE single point on a slab, with a search for lower electronic states, 2 runs (64 to 73 atoms): 32 to 52 s each on 16 vCPUs (Intel Xeon).", "rev-vdW-DF2 force constants of an adsorbate by finite differences in the DFT code, 2 runs (73 atoms): 603 to 869 s each on 16 vCPUs (Intel Xeon)."]}